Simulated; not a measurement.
{"material": "amorphous Hf₆₁Ba₂₇W₁₂ oxide", "family": "optical oxide films and glasses", "design": {"base": "Hf", "second": "W", "second_percent": 12, "third": "Ba", "third_percent": 27, "fourth": null, "fourth_percent": 0}, "nominal_atomic_percent": {"Ba": 9.47, "Hf": 21.4, "O": 64.91, "W": 4.21}, "method": "One cell of this glass, which learned potentials quenched from the melt and DFT then relaxed. One cell's values scatter about the glass's. Springs kept the hot anions from pairing. So fast a quench leaves more disorder than a real glass has, and the composition may really crystallise or unmix. VASP then calculated the cells in r²SCAN+rVV10 at one k-point, without spin. A cell counts as relaxed if no force is over 0.15 eV/Å. A learned potential proposes how the ions follow a strain or a field, and directions in which it slides are pinned. That can leave one cell's modulus a fifth too high. The moduli are Voigt's averages, an upper bound. Neighbours are counted within 1.32 times the cation's usual distance to its three nearest anions, and their means are over the cations. The mean bond length averages each kind of bond's median. The formation energy is from the elements' crystals and molecules, whose runs had their own cutoff and k-meshes, with no correction. The electrons' responses are plain r²SCAN's. The spectrum is of independent electrons on a finer mesh, with the empty bands raised by HSE06's shift. Tauc's line is fitted where α is 30,000 to 200,000 per cm, and no gap is given where it ends well below the cells' lowest transitions. The index is at 633 nm, from ε∞ in a finite field, with that spectrum's dispersion.", "check_against_measurements": {"summary": "Against measurements on dense films and bulk glasses of oxides and oxynitrides, this method's mean error, and its root-mean-square error in a change, were: density 1% low and 5% (45 cases); Young's modulus 18% low and 21% (29 cases); index 1% high and 3% (34 cases); dielectric constant κ 3% low and 37% (76 cases); Tauc gap 13% low and 23% (31 cases, and 1 with no value). Over amorphous materials of all sorts, they were 1% high and 2% for 50 bond lengths, and 1% high and 13% for 53 coordination numbers. No formation energy or thermal conductivity was compared.", "properties": {"density": {"bar": "met", "least_change_taken_as_resolved": "12%"}, "Young's modulus": {"bar": "missed, with an error in a change of 21% (23% among films), against a bar of 11% and 64% for predicting no change", "least_change_taken_as_resolved": "26%"}, "refractive index": {"bar": "missed, with an error in a change of 4.1% among films, against a bar of 3.5% and 19% for predicting no change", "least_change_taken_as_resolved": "7%"}, "dielectric constant κ": {"bar": "missed, with an error in a change of 37% (45% among films), against a bar of 15% and 90% for predicting no change", "least_change_taken_as_resolved": "57%"}, "Tauc gap": {"bar": "missed, with an error in a change of 23%, against a bar of 9% and 39% for predicting no change", "least_change_taken_as_resolved": "26%"}, "mean bond length": {"bar": "missed, with an error in a change of 2.7% among films, against a bar of 2% and 22% for predicting no change", "least_change_taken_as_resolved": "4%"}, "mean coordination number": {"bar": "missed, with an error in a change of 13% (15% among films), against a bar of 10% and 69% for predicting no change", "least_change_taken_as_resolved": "17%"}}}, "atoms_in_the_cell": {"Ba": 9, "Hf": 21, "O": 63, "W": 4}, "density_g_per_cm3": 7.576, "youngs_modulus_gpa": 81.968, "mean_coordination": 6.412, "mean_bond_length_angstrom": 2.293, "formation_energy_ev_per_atom": -3.44, "static_dielectric_constant": 14.553, "refractive_index": 1.953, "tauc_gap_ev": 4.409, "bulk_modulus_gpa": 80.618, "shear_modulus_gpa": 30.802, "electronic_dielectric_constant": 3.697, "hse06_gap_between_levels_at_gamma_ev": 3.485, "failures": [], "structure_from_the_learned_potential": {"cubic_cell_side_angstrom": 11.427, "positions_angstrom": {"Ba": [[6.693, 8.289, 11.148], [5.136, 0.673, 1.607], [5.053, 3.531, 10.167], [6.933, 6.54, 6.38], [10.866, 3.473, 6.131], [2.89, 6.744, 5.377], [0.559, 6.449, 10.258], [0.174, 9.06, 7.258], [9.415, 0.07, 3.406]], "Hf": [[9.101, 7.547, 2.185], [10.339, 9.886, 11.219], [4.588, 4.463, 2.605], [6.912, 3.316, 4.593], [3.448, 7.989, 1.413], [1.847, 3.794, 8.38], [4.033, 3.307, 5.928], [7.994, 3.636, 1.648], [11.331, 2.442, 0.294], [10.978, 4.977, 2.284], [8.15, 0.72, 10.731], [1.562, 2.688, 3.157], [7.781, 2.057, 7.439], [5.565, 10.814, 9.055], [2.402, 9.67, 9.998], [2.83, 0.646, 7.719], [11.173, 1.078, 9.069], [0.382, 8.492, 3.39], [1.28, 11.18, 1.556], [5.594, 0.467, 5.378], [2.43, 0.004, 4.612]], "O": [[4.64, 6.769, 7.565], [0.966, 2.729, 10.042], [1.103, 1.609, 4.699], [9.901, 4.973, 10.092], [4.606, 8.948, 9.519], [4.843, 11.269, 7.216], [5.955, 2.421, 6.373], [3.594, 1.366, 5.644], [4.437, 3.244, 1.159], [0.266, 4.194, 3.874], [7.489, 3.85, 8.768], [8.988, 8.201, 7.041], [5.22, 6.392, 10.235], [1.12, 1.936, 7.639], [8.952, 11.087, 0.783], [4.987, 9.229, 1.95], [9.741, 10.595, 6.208], [6.448, 10.884, 10.905], [8.352, 2.591, 3.314], [8.989, 5.575, 2.546], [6.86, 1.166, 9.03], [5.613, 1.937, 3.928], [9.927, 3.668, 1.127], [6.722, 10.868, 3.634], [9.768, 8.705, 3.577], [3.677, 2.617, 8.018], [2.38, 8.073, 8.555], [3.651, 11.421, 9.546], [7.294, 2.175, 0.472], [1.278, 11.05, 8.799], [5.357, 4.671, 5.108], [6.567, 4.448, 2.845], [4.272, 6.249, 1.864], [8.234, 3.627, 6.079], [11.33, 9.724, 1.545], [1.046, 10.421, 3.568], [2.847, 7.636, 10.984], [3.176, 3.735, 3.887], [0.363, 4.955, 8.077], [2.678, 0.942, 2.588], [9.243, 8.196, 0.285], [2.233, 7.872, 2.863], [2.561, 4.446, 6.528], [2.698, 10.063, 0.597], [7.848, 6.683, 9.084], [0.362, 0.351, 11.231], [7.479, 0.373, 6.227], [0.448, 9.005, 10.235], [9.808, 1.982, 10.474], [7.239, 9.871, 8.226], [9.714, 1.723, 7.771], [7.41, 5.042, 0.028], [0.659, 7.791, 5.15], [4.369, 10.518, 4.313], [1.044, 3.924, 1.338], [5.135, 7.883, 4.512], [2.955, 5.361, 9.339], [9.709, 10.968, 9.588], [2.139, 10.676, 6.379], [11.182, 6.94, 2.028], [0.15, 1.479, 2.087], [7.105, 9.152, 5.399], [7.209, 8.212, 2.669]], "W": [[5.904, 9.185, 3.574], [8.195, 5.127, 9.831], [3.898, 6.999, 9.173], [8.229, 9.768, 6.681]]}}, "structure_relaxed_by_dft": {"cubic_cell_side_angstrom": 11.382, "positions_angstrom": {"Ba": [[6.66, 8.245, 11.135], [5.111, 0.675, 1.598], [5.017, 3.499, 10.162], [6.922, 6.501, 6.342], [10.822, 3.47, 6.101], [2.882, 6.744, 5.384], [0.577, 6.389, 10.285], [0.156, 8.989, 7.274], [9.431, 0.075, 3.425]], "Hf": [[9.074, 7.504, 2.166], [10.292, 9.829, 11.166], [4.581, 4.485, 2.646], [6.893, 3.303, 4.559], [3.426, 7.991, 1.417], [1.843, 3.785, 8.331], [4.011, 3.287, 5.885], [7.973, 3.629, 1.637], [11.292, 2.433, 0.275], [10.949, 4.959, 2.271], [8.119, 0.716, 10.686], [1.559, 2.674, 3.138], [7.734, 2.081, 7.416], [5.542, 10.77, 9.026], [2.403, 9.62, 9.956], [2.817, 0.639, 7.682], [11.128, 1.069, 9.013], [0.366, 8.462, 3.399], [1.253, 11.134, 1.55], [5.569, 0.454, 5.354], [2.409, 11.369, 4.595]], "O": [[4.632, 6.7, 7.525], [0.973, 2.724, 9.987], [1.085, 1.598, 4.685], [9.865, 4.941, 10.038], [4.599, 8.906, 9.469], [4.822, 11.223, 7.188], [5.931, 2.414, 6.34], [3.565, 1.343, 5.624], [4.421, 3.251, 1.202], [0.277, 4.169, 3.857], [7.424, 3.842, 8.736], [8.946, 8.17, 6.973], [5.224, 6.342, 10.189], [1.106, 1.927, 7.592], [8.926, 11.039, 0.786], [4.979, 9.212, 1.929], [9.736, 10.569, 6.187], [6.428, 10.83, 10.868], [8.335, 2.564, 3.3], [8.969, 5.542, 2.565], [6.825, 1.17, 9.003], [5.559, 1.94, 3.918], [9.896, 3.672, 1.099], [6.689, 10.848, 3.6], [9.711, 8.676, 3.563], [3.666, 2.607, 7.982], [2.388, 8.029, 8.5], [3.637, 11.379, 9.522], [7.258, 2.179, 0.455], [1.272, 11.004, 8.769], [5.315, 4.662, 5.038], [6.57, 4.45, 2.833], [4.259, 6.254, 1.863], [8.187, 3.66, 6.065], [11.29, 9.658, 1.526], [0.985, 10.396, 3.567], [2.861, 7.599, 10.934], [3.156, 3.707, 3.883], [0.358, 4.957, 8.054], [2.661, 0.92, 2.58], [9.209, 8.135, 0.257], [2.225, 7.872, 2.88], [2.534, 4.425, 6.485], [2.683, 10.01, 0.597], [7.828, 6.69, 9.049], [0.36, 0.348, 11.176], [7.464, 0.379, 6.199], [0.456, 8.946, 10.19], [9.768, 1.975, 10.421], [7.219, 9.838, 8.197], [9.662, 1.733, 7.736], [7.4, 5.058, 0.057], [0.625, 7.741, 5.158], [4.345, 10.458, 4.301], [1.059, 3.908, 1.321], [5.12, 7.846, 4.504], [2.94, 5.325, 9.313], [9.66, 10.916, 9.535], [2.125, 10.601, 6.358], [11.15, 6.922, 2.021], [0.137, 1.473, 2.078], [7.059, 9.149, 5.354], [7.183, 8.162, 2.642]], "W": [[5.898, 9.148, 3.563], [8.156, 5.125, 9.793], [3.894, 6.959, 9.134], [8.202, 9.76, 6.643]]}}, "run_times": ["melt and quench on the learned potential PET-MAD-S 1.6 (with VASP's single points, to correct its pressure), 6 runs (97 to 102 atoms): 3,975 to 13,395 s each on 4 vCPUs (AMD EPYC, Intel Xeon).", "r²SCAN+rVV10 relaxation in VASP, 6 runs (97 to 102 atoms): 568 to 3,973 s each on 16 vCPUs (AMD EPYC).", "r²SCAN response to a field in VASP, 4 runs (97 to 99 atoms): 1,523 to 4,373 s each on 16 vCPUs (AMD EPYC, Intel Xeon).", "r²SCAN+rVV10 force constants in VASP, 4 runs (97 to 99 atoms): 928 to 1,326 s each on 16 vCPUs (AMD EPYC).", "r²SCAN+rVV10 elastic constants in VASP, 6 runs (97 to 102 atoms): 1,089 to 1,739 s each on 16 vCPUs (AMD EPYC, Intel Xeon).", "HSE06 levels in VASP, 4 runs (97 to 99 atoms): 344 to 431 s each on 16 vCPUs (AMD EPYC, Intel Xeon).", "r²SCAN optical spectrum in VASP, 4 runs (97 to 99 atoms): 562 to 1,301 s each on 16 vCPUs (AMD EPYC, Intel Xeon)."]}